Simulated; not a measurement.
{"formula": "Na2In2Te3Se", "space_group": "C2", "property": "band gap", "method": {"name": "HSE06, without phonons or spin–orbit coupling, but for the values that name the coupling", "program": "dft", "known_error": "In our tests on 150 semiconductors to which it gave 1 to 4 eV, HSE06 missed the measured gap by 0.3 eV on average, and was up to about 1 eV too narrow in ionic ones."}, "notes": ["The change that spin–orbit coupling makes to the gap is from HSE06 made self-consistent with it.", "In our tests on 16 gaps under 4 eV, HSE06 with the coupling was 0.2 eV narrower than measured on average, and it can be 1 eV narrower in an ionic crystal."], "structure": {"cell": {"a": 12.812, "b": 7.23, "c": 7.106, "beta": 121.77}, "sites": [["Na", "4c", 0.1077, 0, 0.8446], ["In", "4c", 0.1226, 0.4741, 0.3801], ["Te", "2a", 0, 0.6924, 0], ["Te", "4c", 0.249, 0.7262, 0.7238], ["Se", "2b", 0, 0.2714, 0.5]], "relaxed_in": "r²SCAN+rVV10", "starting_structure": "a calculated one from the Open Quantum Materials Database"}, "values": {"band_gap_eV": 2.14, "gap_type": "direct", "valence_top_at": "Γ", "conduction_bottom_at": "Γ", "least_direct_gap_eV": 2.14, "band_gap_with_spin_orbit_eV": 1.97, "least_direct_gap_with_spin_orbit_eV": 1.97}, "ground_state": {"method": "r²SCAN+rVV10", "program": "dft", "energy_above_hull_meV_per_atom": 29, "band_gap_eV": 1.78, "band_gap_with_spin_orbit_eV": 1.64, "magnetic_order": "none"}, "run_times": {"this_property": ["HSE06 single point with band energies, 2 runs (8 atoms): 13 s (16 k-points, bands at 1 k-point) and 41 s (48 k-points, bands at 3 k-points) on 16 vCPUs (Intel Xeon).", "HSE06+SOC single point with band energies (8 atoms, 16 k-points, bands at 1 k-point): 47 s on 16 vCPUs (AMD EPYC).", "Together these used 27 vCPU-minutes."]}}